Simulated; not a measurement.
{"formula": "HgSe", "space_group": "F-43m", "property": "the elastic constants, and the bulk, shear and Young's moduli", "method": {"name": "small strains, starting from the crystal as relaxed in revPBE", "program": "our DFT code", "run_in": "revPBE", "as_run": ["Our DFT code strained the relaxed crystal, in revPBE."], "in_general": "The cell is strained slightly along each independent direction, its atoms are relaxed, and the elastic constants are read from the stresses, in the ground state's own method and magnetic order. The moduli are Hill's means for a dense polycrystal at 0 K. They say how a perfect crystal gives at first, and nothing of when it yields or breaks. Our DFT code, VASP or ABINIT gives the forces and stresses, and our own scripts fit the constants to them. Outside our DFT code they also relax the atoms, and they correct VASP's stress for its cutoff."}, "notes": ["Our DFT code strained the relaxed crystal, in revPBE."], "structure": {"cell": {"a": 6.328}, "sites": [["Hg", "4a", 0, 0, 0], ["Se", "4c", 0.25, 0.25, 0.25]], "relaxed_in": "revPBE", "starting_structure": "a measured one from the Crystallography Open Database"}, "values": {"bulk_modulus_in_GPa": 37, "shear_modulus_in_GPa": 14, "Young's_modulus_in_GPa": 37}, "notes_on_the_results": {"notes": ["Elastic constants in GPa (atoms relaxed under strains of about 2%): C₁₁ = 47.5, C₁₂ = 32.5, C₄₄ = 20.9.", "A polycrystal, by Hill's mean: bulk modulus 37.5 GPa, shear modulus 13.9 GPa, Young's modulus 37.0 GPa, Poisson's ratio 0.34."]}, "run_times": {"this_calculation": ["Our DFT code, revPBE relaxation in a fixed cell for the elastic constants, 2 runs (2 atoms, 18×18×18 k-mesh, 3 steps): 17 to 19 s each on 16 vCPUs (Intel Xeon)."]}}